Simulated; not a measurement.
{"formula": "Sc2CoInC", "space_group": "P4/mmm", "property": "magnetic ordering temperature, exchange couplings and magnons", "method": {"name": "r²SCAN linear response, with a classical Monte Carlo", "program": "The DFT code and UppASD 6.0.2"}, "notes": ["The spins are turned slightly, with all the electrons free to relax, and the energy is mapped on E = −Σ J e·e over pairs of unit vectors, so a positive J favours parallel spins.", "The Curie–Weiss temperature is much rougher than an ordering temperature, and can have the wrong sign where couplings compete.", "A coupling's neighbours are the number of such pairs that an atom of its first site has, on average.", "The remaining notes are on the crystal's structure and ground state.", "r²SCAN puts the magnetic metals Cr, Fe and Co too low in energy beside many of their compounds, so one that has been made can seem unstable, most of all where that element is among its competing phases.", "r²SCAN can give a metal moments that are too large, or that the real one lacks, and can choose the wrong order."], "caution": "Some of these results are doubtful; see the notes after them.", "structure": {"cell": {"a": 4.59, "c": 3.835}, "sites": [["Sc", "2e", 0, 0.5, 0.5], ["Co", "1a", 0, 0, 0], ["In", "1c", 0.5, 0.5, 0], ["C", "1b", 0, 0, 0.5]], "relaxed_in": "r²SCAN", "starting_structure": "a calculated one from the Alexandria database"}, "values": {"neel_temperature_K": 396, "mean_field_temperature_K": 690, "curie_weiss_temperature_K": 220, "model_keeps_the_order": true, "magnon_bandwidth_meV": 360, "fastest_magnon_speed_km_per_s": 49, "mean_spins_with_what_they_induce_μB": {"Co": 2.07}, "chief_couplings": [{"pair": "Co–Co", "distance_Å": 3.83, "neighbours": 2, "spins": "parallel", "J_meV": 67.4}, {"pair": "Co–Co", "distance_Å": 4.59, "neighbours": 2, "spins": "opposed", "J_meV": -10.1}, {"pair": "Co–Co", "distance_Å": 4.59, "neighbours": 2, "spins": "parallel", "J_meV": -5.3}, {"pair": "Co–Co", "distance_Å": 5.98, "neighbours": 8, "spins": "half opposed", "J_meV": 2.6}, {"pair": "Co–Co", "distance_Å": 6.49, "neighbours": 4, "spins": "opposed", "J_meV": -14.6}, {"pair": "Co–Co", "distance_Å": 7.67, "neighbours": 2, "spins": "parallel", "J_meV": -7.1}, {"pair": "Co–Co", "distance_Å": 8.94, "neighbours": 4, "spins": "parallel", "J_meV": 2.3}, {"pair": "Co–Co", "distance_Å": 8.94, "neighbours": 4, "spins": "opposed", "J_meV": -0.6}]}, "ground_state": {"method": "r²SCAN", "program": "dft", "energy_above_hull_meV_per_atom": 83, "magnetic_order": "antiferromagnetic"}, "notes_on_the_results": {"notes": ["In this calculation it is a metal. The moment on C (0.13 μB) counts as induced, and not as a spin. Induced moments are by Hirshfeld's partitioning.", "All of one atom's couplings add up to: Co +200 meV. In such a sum each counts as positive where it favours this order. The model fades them out between 12 and 24 Å, and each sum is of the faded ones, though the chief couplings are given whole. Pairs that the crystal's symmetry relates have different couplings in this order, which no Heisenberg model on a rigid lattice would give. The couplings are therefore averaged for all but the magnons, and then add up to: Co +178 meV. In the model, parallel spins lie 61 meV per spin above this order, with the structure held.", "In the model this order is stable against every small turn, so no spiral, canting or other order lies lower.", "The magnons are from linear spin-wave theory without anisotropy. The higher magnons would be broadened by the electrons' spin flips.", "The response is on a k-mesh of 702 points, with a smearing of 0.1 eV.", "A metal's distant couplings converge slowly. In our test on 142 metals of up to 16 atoms, by the force theorem, a k-mesh 1.5 times as fine, with the couplings faded out by 36 Å, changed the mean-field temperature by a median 1%. It changed those stiffnesses and magnon speeds that we would give as values by a median 3%, and one in ten by over 14%, and it reversed the order's stability against small turns in 9 of the metals."]}, "run_times": {"this_property": ["r²SCAN single point (10 atoms, 100 k-points, spin-polarised, light settings): 18 s on 4 vCPUs (Intel Xeon).", "r²SCAN single point with exchange couplings (10 atoms, 702 k-points, spin-polarised): 15 min on 8 vCPUs (Intel Xeon).", "UppASD, classical Heisenberg Monte Carlo temperature scan with the model's ground state and spin waves (2 spins and 716 couplings per cell, supercells of some thousands of spins): 6.3 min on 2 vCPUs (AMD EPYC).", "Together these used 2.2 vCPU-hours."]}}